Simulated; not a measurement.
{"formula": "SnNb2O6", "space_group": "C2/c", "property": "formation and cohesive energy", "units": {"formation energy": "eV per atom", "cohesive energy": "eV per atom"}, "notes": ["The measured volume is a single paper's, mostly at room temperature, and other papers' can differ from it by 1 or 2%.", "These energies are for 0 K, without zero-point motion, and without spin–orbit coupling unless their method names it.", "The starting structure is a measured one from the Crystallography Open Database, with 18 atoms in the primitive cell.", "A method without structure_from relaxed the crystal itself. Its time sums all of its runs on this crystal, with any search of magnetic orders. A method with structure_from starts from that ground state, whose runs its time leaves out, and so does one with relaxed_again_from, which then relaxes the crystal by its own method. Runs on elements and free atoms, which many crystals share, are mostly left out too. Machines differ, so like runs' times can differ severalfold. K-points are counted before symmetry."], "calculated": {"the local density approximation": [{"method": "LDA", "program": "our DFT code", "notes": ["Its PAW files were made for PBE, and in tests two programs' LDA formation energies typically differed by 0.01 eV per atom, and by 0.02 in oxides."], "values": {"formation energy": -2.694}, "volume_above_measured_percent": -2.8, "vCPU_hours": 0.15, "longest_run": "Our DFT code, LDA relaxation (18 atoms, 48 k-points, 8 steps): 25 s on 4 vCPUs (Intel Xeon)"}], "GGAs": [{"method": "BLYP", "program": "our DFT code", "values": {"formation energy": -2.509}, "volume_above_measured_percent": 8.8, "vCPU_hours": 0.13, "longest_run": "Our DFT code, BLYP single point (18 atoms, 196 k-points): 27 s on 4 vCPUs (Intel Xeon)"}, {"method": "PBE", "program": "VASP 6.6.1", "values": {"formation energy": -2.376}, "volume_above_measured_percent": 4.5}, {"method": "PBE", "program": "our DFT code", "values": {"formation energy": -2.373}, "volume_above_measured_percent": 4.5, "vCPU_hours": 0.11, "longest_run": "Our DFT code, PBE single point (18 atoms, 196 k-points): 26 s on 4 vCPUs (Intel Xeon)"}, {"method": "PBEsol", "program": "our DFT code", "values": {"formation energy": -2.433}, "volume_above_measured_percent": 0.1, "vCPU_hours": 0.13, "longest_run": "Our DFT code, PBEsol single point (18 atoms, 196 k-points): 22 s on 4 vCPUs (Intel Xeon)"}, {"method": "PBEsol", "program": "VASP 6.6.1", "values": {"formation energy": -2.44}, "volume_above_measured_percent": 0.2}, {"method": "revPBE", "program": "our DFT code", "values": {"formation energy": -2.223}, "volume_above_measured_percent": 7.2, "vCPU_hours": 0.12, "longest_run": "Our DFT code, revPBE single point (18 atoms, 196 k-points): 24 s on 4 vCPUs (Intel Xeon)"}, {"method": "RPBE", "program": "our DFT code", "values": {"formation energy": -2.216}, "volume_above_measured_percent": 8.2, "vCPU_hours": 0.14, "longest_run": "Our DFT code, RPBE relaxation (18 atoms, 36 k-points, 10 steps): 28 s on 4 vCPUs (Intel Xeon)"}], "GGAs with dispersion forces": [{"method": "BEEF-vdW", "program": "VASP 6.6.1", "values": {"formation energy": -2.392}, "volume_above_measured_percent": 5.8}, {"method": "optB86b-vdW", "program": "VASP 6.6.1", "values": {"formation energy": -2.55}, "volume_above_measured_percent": 1.3}, {"method": "optB88-vdW", "program": "VASP 6.6.1", "values": {"formation energy": -2.641}, "volume_above_measured_percent": 2.6}, {"method": "PBE+D3", "program": "our DFT code", "values": {"formation energy": -2.389}, "volume_above_measured_percent": 1.6, "vCPU_hours": 0.09, "longest_run": "Our DFT code, PBE+D3 relaxation (18 atoms, 36 k-points, 8 steps): 18 s on 4 vCPUs (Intel Xeon)"}, {"method": "rev-vdW-DF2", "program": "VASP 6.6.1", "values": {"formation energy": -2.542}, "volume_above_measured_percent": 1.8}, {"method": "revPBE+D3", "program": "our DFT code", "values": {"formation energy": -2.264}, "volume_above_measured_percent": 1.3, "vCPU_hours": 0.14, "longest_run": "Our DFT code, revPBE+D3 relaxation (18 atoms, 36 k-points, 8 steps): 25 s on 4 vCPUs (Intel Xeon)"}, {"method": "rVV10", "program": "VASP 6.6.1", "values": {"formation energy": -2.598}, "volume_above_measured_percent": 4.5}, {"method": "vdW-DF-cx", "program": "VASP 6.6.1", "values": {"formation energy": -2.479}, "volume_above_measured_percent": 0.2}, {"method": "vdW-DF2", "program": "VASP 6.6.1", "values": {"formation energy": -2.727}, "volume_above_measured_percent": 9.6}, {"method": "vdW-DF3-opt2", "program": "VASP 6.6.1", "values": {"formation energy": -2.576}, "volume_above_measured_percent": 1.3}], "meta-GGAs": [{"method": "LAK", "program": "VASP 6.6.1", "values": {"formation energy": -2.664}, "volume_above_measured_percent": 4.4}, {"method": "MS2", "program": "VASP 6.6.1", "values": {"formation energy": -2.423}, "volume_above_measured_percent": 0.7}, {"method": "r²SCAN", "program": "our DFT code", "values": {"formation energy": -2.587, "cohesive energy": 6.27}, "volume_above_measured_percent": 1.2, "vCPU_hours": 0.096, "H100_GPU_hours": 0.00075, "longest_run": "Our DFT code, r²SCAN single point (18 atoms, 196 k-points): 18 s on 4 vCPUs (Intel Xeon 6975P-C)"}, {"method": "r²SCAN", "program": "VASP 6.6.1", "values": {"formation energy": -2.597, "cohesive energy": 6.25}, "volume_above_measured_percent": 1.3}, {"method": "r²SCAN", "program": "ABINIT 10.8.3", "notes": ["With this program's PAW files, the formation energies of some oxides, nitrides and fluorides lay 0.04 to 0.07 eV per atom from another program's in tests."], "values": {"formation energy": -2.591}, "volume_above_measured_percent": 1.1}, {"method": "r²SCAN+D3", "program": "our DFT code", "values": {"formation energy": -2.599}, "volume_above_measured_percent": 0.0, "vCPU_hours": 0.19, "longest_run": "Our DFT code, r²SCAN+D3 single point (18 atoms, 36 k-points, spin-polarised): 20 s on 4 vCPUs (Intel Xeon)"}, {"method": "r²SCAN+D4", "program": "our DFT code", "values": {"formation energy": -2.634}, "volume_above_measured_percent": 0.3, "vCPU_hours": 0.2, "longest_run": "Our DFT code, r²SCAN+D4 single point (18 atoms, 36 k-points, spin-polarised): 20 s on 4 vCPUs (Intel Xeon)"}, {"method": "r²SCAN+rVV10", "program": "our DFT code", "values": {"formation energy": -2.637, "cohesive energy": 6.43}, "volume_above_measured_percent": -0.2, "vCPU_hours": 0.1, "longest_run": "Our DFT code, r²SCAN+rVV10 single point with band energies (18 atoms, 36 k-points, bands at 94 k-points): 18 s on 4 vCPUs (Intel Xeon 6975P-C)"}, {"method": "SCAN", "program": "VASP 6.6.1", "values": {"formation energy": -2.603}, "volume_above_measured_percent": 0.9}, {"method": "r²SCAN+rVV10, corrected for spin–orbit coupling", "program": "our DFT code", "structure_from": "r²SCAN+rVV10", "spin_orbit_shift_from": {"formation energy": "r²SCAN+rVV10+SOC in our DFT code"}, "values": {"formation energy": -2.634}, "vCPU_hours": 0.067, "longest_run": "Our DFT code, r²SCAN+rVV10+SOC single point with band energies (18 atoms, 32 k-points, bands at 14 k-points): 15 s on 16 vCPUs (Intel Xeon)"}, {"method": "r²SCAN, corrected for spin–orbit coupling", "program": "our DFT code", "structure_from": "r²SCAN", "spin_orbit_shift_from": {"formation energy": "r²SCAN+SOC in our DFT code"}, "values": {"formation energy": -2.584}, "vCPU_hours": 0.034, "longest_run": "Our DFT code, r²SCAN+SOC single point with band energies (18 atoms, 32 k-points, bands at 14 k-points): 31 s on 4 vCPUs (Intel Xeon 6975P-C)"}], "hybrid functionals": [{"method": "B3LYP", "program": "our DFT code", "values": {"formation energy": -2.606}, "volume_above_measured_percent": 4.7, "vCPU_hours": 0.53, "H100_GPU_hours": 0.00075, "longest_run": "Our DFT code, B3LYP relaxation (18 atoms, 25 k-points, 7 steps): 58 s on 16 vCPUs (Intel Xeon)"}, {"method": "HSE06", "program": "our DFT code", "values": {"formation energy": -2.43}, "volume_above_measured_percent": 0.8, "vCPU_hours": 0.76, "H100_GPU_hours": 0.00075, "longest_run": "Our DFT code, HSE06 single point with band energies (18 atoms, 36 k-points, bands at 3 k-points): 66 s on 16 vCPUs (Intel Xeon)"}, {"method": "HSE06", "program": "VASP 6.6.1", "values": {"formation energy": -2.434}, "volume_above_measured_percent": 0.8}, {"method": "HSE06+D3", "program": "our DFT code", "values": {"formation energy": -2.414}, "volume_above_measured_percent": -2.2, "vCPU_hours": 0.6, "longest_run": "Our DFT code, HSE06+D3 relaxation (18 atoms, 25 k-points, 7 steps): 63 s on 16 vCPUs (Intel Xeon)"}, {"method": "HSEsol", "program": "our DFT code", "values": {"formation energy": -2.499}, "volume_above_measured_percent": -2.0, "vCPU_hours": 2.4, "H100_GPU_hours": 0.00075, "longest_run": "Our DFT code, HSEsol relaxation (18 atoms, 25 k-points, 10 steps): 7.3 min on 16 vCPUs (Intel Xeon)"}, {"method": "PBE0", "program": "our DFT code", "values": {"formation energy": -2.451}, "volume_above_measured_percent": 0.8, "vCPU_hours": 0.46, "H100_GPU_hours": 0.00075, "longest_run": "Our DFT code, PBE0 relaxation (18 atoms, 25 k-points, 6 steps): 39 s on 16 vCPUs (AMD EPYC)"}, {"method": "r²SCAN0", "program": "our DFT code", "values": {"formation energy": -2.598}, "volume_above_measured_percent": -0.8, "vCPU_hours": 0.56, "H100_GPU_hours": 0.00075, "longest_run": "Our DFT code, r²SCAN0 relaxation (18 atoms, 25 k-points, 7 steps): 57 s on 16 vCPUs (AMD EPYC)"}, {"method": "r²SCANh", "program": "our DFT code", "values": {"formation energy": -2.59}, "volume_above_measured_percent": 0.4, "vCPU_hours": 0.39, "H100_GPU_hours": 0.00075, "longest_run": "Our DFT code, r²SCAN single point (18 atoms, 196 k-points): 35 s on 4 vCPUs (Intel Xeon Platinum 8488C)"}, {"method": "HSE06, corrected for spin–orbit coupling", "program": "our DFT code", "structure_from": "HSE06", "spin_orbit_shift_from": {"formation energy": "r²SCAN+SOC in our DFT code"}, "values": {"formation energy": -2.427}, "vCPU_hours": 0.54, "longest_run": "Our DFT code, HSE06+SOC single point with band energies (18 atoms, 15 k-points, bands at 3 k-points): 1.8 min on 16 vCPUs (Intel Xeon)"}]}, "without_a_value": [{"methods": ["AM05 in VASP"], "why": "It ran, and gave no value of this that we count. Its report says: Elemental O couldn't be calculated in AM05, so there is no formation energy."}, {"methods": ["revTPSS in VASP"], "why": "Our set-up doesn't run it."}, {"methods": ["r²SCAN-L in VASP"], "why": "Our set-up doesn't run it."}, {"methods": ["OFR2 in VASP"], "why": "Our set-up doesn't run it."}]}